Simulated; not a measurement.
{"formula": "Cs4Pd(PO4)2", "space_group": "P-1", "property": "relaxed structure and formation energy", "method": {"name": "r²SCAN", "program": "dft", "known_error": "On oxides and halides in our tests, it missed measured formation enthalpies by 0.07 eV per atom and volumes by 1% on average. Its competing phases and elements may have used any of our builds. Put on one zero, their energies agreed within 0.13 meV per atom in nine of ten, but about one magnetic run in fifty ended in another state."}, "notes": ["The hull is built from a list of measured and predicted phases of these elements, in the same method. Most of those were relaxed by a learned potential and then loosely by DFT, which in a few left the potential's cell as it was.", "In our tests the cohesive energies of 22 transition metals missed by 0.4 eV per atom on average, and a compound carries its elements' errors in proportion.", "A label such as Cs1 counts that element's sites, in the structure's order.", "The formation energy is relative to bcc Cs, fcc Pd (ferromagnetic in r²SCAN, unlike the real metal; the moments lower that metal by about 10 meV per Pd atom), black P (measured enthalpies usually start from red P or else from white P, which lies higher) and O₂ molecules.", "In our tests on compounds of Rh, Ir, Pd, Pt or Au with oxygen or a halogen, the gap in r²SCAN was typically 30 to 50% narrower than HSE06's, which may itself be too wide."], "caution": "Some of these results are doubtful; see the notes after them.", "structure": {"cell": {"a": 6.305, "b": 7.205, "c": 7.717, "alpha": 81.78, "beta": 71.82, "gamma": 72.71}, "sites": [["Cs", "2i", 0.2912, 0.7745, 0.5095], ["Cs", "2i", 0.3266, 0.3004, 0.1111], ["Pd", "1a", 0, 0, 0], ["P", "2i", 0.1367, 0.2467, 0.722], ["O", "2i", 0.1172, 0.7636, 0.161], ["O", "2i", 0.1791, 0.2173, 0.5223], ["O", "2i", 0.1897, 0.4284, 0.7545], ["O", "2i", 0.2832, 0.0602, 0.813]], "relaxed_in": "r²SCAN", "before_relaxation": {"source": "a calculated one from the Open Quantum Materials Database", "space_group": "P-1", "cell": {"a": 6.018, "b": 6.44, "c": 7.964, "alpha": 85.92, "beta": 77.09, "gamma": 81.99}, "sites": [["Cs", "2i", 0.2677, 0.7724, 0.5042], ["Cs", "2i", 0.3412, 0.3061, 0.1468], ["Pd", "1a", 0, 0, 0], ["P", "2i", 0.17, 0.2638, 0.7408], ["O", "2i", 0.0909, 0.7645, 0.1719], ["O", "2i", 0.2115, 0.2508, 0.5445], ["O", "2i", 0.2448, 0.4619, 0.7942], ["O", "2i", 0.2962, 0.0594, 0.8237]]}}, "values": {"formation_energy_eV_per_atom": -2.18, "energy_above_hull_meV_per_atom": 0, "cohesive_energy_eV_per_atom": 4.6, "band_gap_eV": 2.41, "gap_is_direct": true, "least_direct_gap_eV": 2.41, "density_g_per_cm3": 4.33, "volume_Å3_per_atom": 21.17, "magnetic_order": "none", "dimensions_of_bonding": 3, "is_polar": false, "nearest_neighbours_Å": {"P–O": 1.51, "Pd–O": 2.03, "Cs–O": 3.01}, "neighbours": {"Cs1": "8 O at 3.01 to 3.42 Å", "Cs2": "7 O at 3.04 to 3.41 Å", "Pd": "4 O (2 at 2.03 and 2 at 2.05 Å) [PdO₄ square, angles 73 to 107°]", "P": "4 O (2 at 1.51, 1 at 1.59 and 1 at 1.60 Å)", "O1": "1 P at 1.59 Å, 1 Pd at 2.05 Å (P–O–Pd 94°) and 3 Cs (1 at 3.22, 1 at 3.23 and 1 at 3.41 Å)", "O2 and O3": "1 P at 1.51 Å and 4 Cs at 3.01 to 3.29 Å", "O4": "1 P at 1.60 Å, 1 Pd at 2.03 Å (P–O–Pd 94°) and 4 Cs at 3.13 to 3.42 Å"}, "shortest_distances_of_other_pairs_Å": {"Cs–P": 3.46, "Cs–Pd": 3.73, "Cs–Cs": 4.0}, "lowest_mixture_of_other_formulas": [{"formula": "Cs4P2O7", "space_group": "P6_3/mmc", "share_of_atoms": 0.867, "formation_energy_eV_per_atom": -2.413, "structure_is_by_analogy": true}, {"formula": "PdO", "space_group": "P4_2/mmc", "share_of_atoms": 0.133, "formation_energy_eV_per_atom": -0.586, "structure_is_from": "the Materials Project"}], "energy_above_that_mixture_meV_per_atom": -11}, "notes_on_the_results": {"notes": ["DFT reaches this structure both by itself and after a learned potential has taken the relaxation's first steps. No distortion of lower symmetry was looked for, except any that an order of spins or orbitals brings, so the crystal may be unstable against one.", "The crystal's relaxation moved far from the starting structure.", "Through its 4 O, Pd shares edges with 2 P. Through its 4 O, P shares an edge with 1 Pd. That count leaves out Cs.", "Another structure of this formula, one built by analogy with a form of Cs₄PdP₂Se₈, in space group P2_1/c, lies 3 meV per atom below the crystal, which counts as a tie, and has nearly the same volume.", "No moments survive from a start with parallel spins.", "The band gap is direct, at the zone-boundary point k = (0, 0.5, 0.5). The valence bands are as high at the zone-boundary point k = (0.5, 0.5, 0.5), to within 0.01 eV. Here k is in the reciprocal axes of the conventional cell."]}, "run_times": {"relaxation_and_ground_state": ["The learned potential PET-MAD, first guess at the structure, which DFT may not use (15 atoms): 11 s on 4 vCPUs (Intel Xeon).", "r²SCAN single point, 3 runs (15 atoms): from 21 s to 56 s (both of those: 36 k-points, spin-polarised) on 4 vCPUs, summing to 1.7 min.", "r²SCAN relaxation, 4 runs (15 atoms): from 7 s (24 k-points, 2 steps) to 34 s (36 k-points, 11 steps) on 4 vCPUs, summing to 72 s.", "r²SCAN single point with band energies, 3 runs (15 atoms, 36 k-points): from 6 s (bands at 30 k-points) to 10 s (bands at 146 k-points) on 16 vCPUs (AMD EPYC), summing to 23 s.", "Together these used 18 vCPU-minutes."]}}